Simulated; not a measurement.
{"formula": "HgTeI", "space_group": "C2/m", "property": "spin–orbit splittings at the band edges", "method": {"name": "r²SCAN with spin–orbit coupling", "program": "dft", "known_error": "In our tests on 11 semiconductors with no atom heavier than tellurium, r²SCAN's split-off energies were typically 5% under the measured ones (in Carrier and Wei, arXiv:cond-mat/0403409), while its gaps are usually too narrow, and its spin splittings have had only one test against measurement (Sakano et al., arXiv:1205.3005)."}, "notes": ["The bands, and so the gap, were made self-consistent with spin–orbit coupling, with no atom moved.", "The crystal has an inversion, which with time reversal keeps every level twofold, so no band's spins are split.", "Coordinates of k are in the reciprocal axes of the conventional cell."], "caution": "The crystal's structure or ground state is in some doubt; see the notes after the results.", "values": {"r²SCAN_gap_without_the_coupling_eV": 0.91, "r²SCAN_gap_with_the_coupling_eV": 0.87, "valence_top_at": "zone-boundary point k = (1, 0, −0.5)", "conduction_bottom_at": "near k = (0.52, 0, 0.16)", "valence_spin_splitting_meV": 0, "valence_spin_splitting_coefficient_α_eV_Å": 0, "conduction_spin_splitting_meV": 0, "conduction_spin_splitting_coefficient_α_eV_Å": 0}, "structure": {"cell": {"a": 12.761, "b": 4.539, "c": 7.672, "beta": 96.84}, "sites": [["Hg", "4i", 0.0763, 0, 0.283], ["Te", "4i", 0.3959, 0, 0.9192], ["I", "4i", 0.1496, 0, 0.6473]], "relaxed_in": "r²SCAN+rVV10", "starting_structure": "a calculated one from the Alexandria database"}, "ground_state": {"method": "r²SCAN+rVV10", "program": "dft", "energy_above_hull_meV_per_atom": 21, "magnetic_order": "none"}, "notes_on_the_results": {"notes": ["Without the coupling, neither edge is a threefold level that lies clear of the other bands, so no split-off energy is given.", "The remaining notes are on the crystal's structure and ground state.", "The crystal's relaxation began in space group P-1 with 6 atoms in the primitive cell, and ended within 0.03 Å of the higher symmetry of space group C2/m.", "At its size, the gap in r²SCAN+rVV10 is typically 20 to 40% too narrow, by our tests, and can be under half the real one."]}, "run_times": {"this_property": ["r²SCAN single point, 2 runs (6 atoms): 7 s (48 k-points) and 37 s (192 k-points) on 4 vCPUs (Intel Xeon).", "r²SCAN single point with band energies (6 atoms, 48 k-points, bands at 186 k-points): 9 s on 16 vCPUs (Intel Xeon).", "r²SCAN single point with band energies, 2 runs (6 atoms, 48 k-points): 15 s (bands at 44 k-points) and 20 s (bands at 61 k-points) on 4 vCPUs (Intel Xeon).", "r²SCAN+SOC single point with band energies (6 atoms, 48 k-points, with a search for the band edges over many further k-points): 7 s on 16 vCPUs (AMD EPYC).", "Together these used 9.5 vCPU-minutes."]}}